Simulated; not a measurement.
{"film": "amorphous Y₂Si₂O₇", "gas": "O₂", "method": "Plane-wave PAW DFT in VASP 6.6.1, at Γ, in fixed periodic cells with one neutral molecule or atom of the gas. The learned potential PET-MAD-S 1.6, with D3, proposed the sites and paths, and chose the optimiser's steps. It knows no spin, so it was shown N₂ in place of O₂. The search can therefore miss places where O₂ takes an electron from the film or reacts with it. Any structure here was then relaxed on r²SCAN+rVV10's own forces, with a cutoff of 400 eV and VASP's standard PAW datasets for most non-metals. Those settings also gave the vibrations, and leave multiple bonds such as N₂'s about 1% too long. Energies are single points at those structures, with more accurate datasets and a cutoff of 600 eV, in r²SCAN+rVV10, rev-vdW-DF2, PBE0-D3(BJ) and r²SCAN. The last lacks long-range dispersion, and any of them may prefer another site or path than the first's. O₂ is held in its triplet. Energies have no zero-point or thermal term, unless they say so.", "cells": "The film is modelled by 5 periodic cells, with no surface, which were chosen from 8 for a low energy and a wide gap. They were quenched from the melt, with springs to keep hot anions from pairing: 5 by the learned potential NEP89, under 1 GPa, at a median of about 9 K/ps. The learned potential PET-MAD-S 1.6 then annealed each briefly and kept whichever of 210 or more local disturbances lowered it, and r²SCAN+rVV10 relaxed it to zero stress. This case tried 5 of them, with their atoms relaxed again in VASP.", "check_against_measurements": "This case has no verdict of its own. r²SCAN+rVV10's medians, with zero-point energy, were compared with measurements by marks that were set beforehand. Plain, melt-quenched amorphous SiO₂ passes, against silica glass. For He, Ne, H₂, O₂, Ar and N₂ the barriers to diffusion are off by 0.11 eV (14%) on average, and the permeabilities, at 200 to 1,000 °C, by a factor of 5. With Kr too, the permeabilities' activation energies are off by 0.16 eV (19%). Ar's barriers are too high, and O₂'s and N₂'s too low. SiO₂ of ordinary density that was built by bond switching is too open: its permeabilities are about 30 times too high, and their activation energies just miss their mark of 25%. A looser set of four barriers to diffusion, whose real films may differ from these cells, is off by 44%, and misses its mark of 35%. He's in amorphous ZrSiO₄ is within 1%, and water's is too low by under 10% in SiO₂ and by about a quarter in porous SiCOH, but H₂'s in hydrogenated carbon is six times too high. Against membranes that probably have pores or defects, with no mark, the activation energies of He and H₂ in SiC:H are six to eight times too high, and in the most methylated SiCOH, He's is about 20% too high and CO₂'s a third of the measured one. So a deposited film may pass a gas far more easily than these cells do.", "known_errors": "These are of the barrier to permeation in r²SCAN+rVV10, with percentages of the values' mean size. A case's cells scatter by 0.42 eV (37%) on average, as a standard deviation, so a median of five is itself rough. In cells of 22 films, nearly all of light elements, eight k-points or single points in a second code (our DFT code) each moved it by under 0.01 eV (under 1%) on average. Relaxing at the final settings moved it by 0.02 eV (1%), mostly through one cell that fell by a fifth. In the learned potential, eight copies of the cell with one molecule lowered it by 0.04 eV (3%) on average, and by up to 0.12 eV, in the 20 that converged. A harder search from another seed gave the same value, to 0.03 eV, in 24 of 28 cells, a lower one in two, a higher one in one, and no path in one. ", "film_alone": {"atoms_in_a_cell": {"O": 70, "Si": 20, "Y": 20}, "density_g_per_cm3": 4.0, "median_gap_at_Γ_eV": {"r²SCAN+rVV10": 4.72, "rev-vdW-DF2": 4.17, "PBE0-D3(BJ)": 6.71, "r²SCAN": 4.83}}, "definitions": "A cell's path is the lowest that was found on which the gas can go on without end, in any one direction, through the periodic film. A window is a narrow place between two voids, and a top is a maximum of the energy along a path. The barrier to permeation is the highest top's energy minus the free gas's, and is negative where the whole path lies below that. The barrier to diffusion is that top's energy minus the cell's lowest site's, for a gas that has come to equilibrium among the sites. The gas has to stay whole, with no new covalent bond, though it may bind to a metal's ion, and H₂O, NH₃, HF and H₂ to any cation. Nothing here includes pinholes, cracks, grain boundaries, pores wider than a cell or transport after a reaction, any of which can carry far more in a real film. The potential searched the windows, dropping any hop in which the gas reacts, and it alone shows that a path joins up. DFT converged those of its tops that could be the highest, and their rivals, and then relaxed to both sides of the highest. A ring is a loop of the film's bonds at that top. The gas is followed in straight lines from the top to the minima on both sides, and may cross the smallest ring well before or after the top, which counts only if that ring is still whole. A larger ring is also named if one was found around the gas at the top. A top's lowest vibration is taken for the one along the path, and is left out. The gas's vibrations are harmonic, with the film held. One whose force constant is negative or under 0.05 eV/Å² is listed as soft, and is raised to that wherever it's used. The film's strain energy is that of its atoms as they stand, with the gas taken away, minus the relaxed film's. Two of the film's atoms count as bonded up to 0.33 Å beyond their covalent radii's sum, but not a metal to a metal, Si or Ge, nor two cations that only share an edge. A bond is listed as broken or made only if their distance also changes by more than 0.5 Å.", "cells_with_a_value": 5, "doubts": ["Some of these results are doubtful; see the notes after them."], "median_barrier_to_permeation_eV": {"r²SCAN+rVV10": 2.69, "rev-vdW-DF2": 2.69, "PBE0-D3(BJ)": 3.16, "r²SCAN": 3.01}, "methods_with_dispersion_agree_on_that": {"on_the_sign": true, "spread_eV": 0.47, "as_a_percent_of_r²SCAN+rVV10's": 17}, "median_barrier_to_diffusion_eV": {"r²SCAN+rVV10": 2.49, "rev-vdW-DF2": 2.33, "PBE0-D3(BJ)": 2.7, "r²SCAN": 2.49}, "r²SCAN+rVV10's_medians_with_the_gas's_zero-point_energy_eV": {"permeation": 2.74, "diffusion": 2.49}, "rough_permeability": {"about": "By transition-state theory at each cell's highest top alone: (kT/h) × (q_top/q_gas) × exp(−E/kT) × L²/(3V) ÷ RT. E is the barrier to permeation with no zero-point energy, L the path's repeat and V the cell's volume. q_top is the partition function of the gas's vibrations there, less the lowest, and q_gas the free ideal gas's in a unit volume, both from the bottoms of their wells. Every method takes r²SCAN+rVV10's vibrations. For a dilute gas, the flux through a film is this times the difference in pressure, divided by the thickness. It leaves out other paths and tops, tunnelling, the film's own motion and any change in the film on heating. It's therefore uncertain by a power of ten at best, and by many where the barrier is high, the film is cold or the cells differ.", "median_log10_of_mol_per_m_s_Pa": {"25 °C": {"r²SCAN+rVV10": -61.9, "rev-vdW-DF2": -61.8, "PBE0-D3(BJ)": -69.8, "r²SCAN": -67.3}, "200 °C": {"r²SCAN+rVV10": -44.8, "rev-vdW-DF2": -44.7, "PBE0-D3(BJ)": -49.8, "r²SCAN": -48.2}, "400 °C": {"r²SCAN+rVV10": -36.1, "rev-vdW-DF2": -36.0, "PBE0-D3(BJ)": -39.6, "r²SCAN": -38.5}, "900 °C": {"r²SCAN+rVV10": -27.2, "rev-vdW-DF2": -27.1, "PBE0-D3(BJ)": -29.2, "r²SCAN": -28.5}}, "r²SCAN+rVV10's_in_each_cell": {"25 °C": [-68.6, -61.9, -65.0, -56.1, -49.5], "200 °C": [-49.1, -44.8, -46.8, -41.1, -37.0], "400 °C": [-39.1, -36.1, -37.6, -33.4, -30.6], "900 °C": [-29.0, -27.2, -28.1, -25.6, -24.1]}}, "by_cell": {"cell 1": {"search": "The potential tried 72 windows and relaxed 73 hops among 62 sites, in 59,762 force calls. The path repeats after 11.2 Å. DFT was run at 3 of its 7 tops, and at 7 of rival paths.", "highest_top": {"energy_above_the_free_gas_eV": {"r²SCAN+rVV10": 3.07, "rev-vdW-DF2": 3.08, "PBE0-D3(BJ)": 3.43, "r²SCAN": 3.4}, "r²SCAN+rVV10": {"it_is": "a converged saddle", "zero-point_energy_above_the_free_gas's_eV": 0.06, "gas's_wavenumbers_per_cm": [200, 260, 310, 370, 1500], "gas's_bonds_Å": [1.236], "nearest_contacts_Å": "O···O 2.32, O···O 2.41, O···O 2.46, O···Y 2.49, O···O 2.49, O···O 2.55", "gas's_Bader_charge": -0.2, "gas's_share_of_its_free_spin": 0.9, "from_its_centre_to_the_untouched_film's_nearest_atom_Å": 1.61, "film's_largest_move_Å": "O 1.08", "film's_strain_energy_eV": 2.01, "film's_bonds_changed": {"broken": {"Y–O": 3}, "made": {"Y–O": 5}}, "gas's_atoms_from_its_centre_Å": "O -0.20 0.47 0.35; O 0.20 -0.47 -0.35", "film's_atoms_within_4_Å_of_that_centre": "O 1.93 1.14 -0.85; O 1.04 -0.89 1.97; O -1.35 -0.50 -2.08; Si -1.59 1.07 -1.82; O -1.30 -2.16 0.84; O -2.51 0.85 -0.51; Y 2.60 -0.79 0.21; O -0.42 2.19 -1.68; Si -0.02 -2.09 1.91; O -1.27 0.93 2.63; Si 1.26 2.39 -1.59; Y 1.08 1.12 2.87; O 0.93 -3.25 1.16; Y -3.26 -1.34 -0.75; O 0.56 -2.92 -2.09; O 3.17 0.94 1.76; Y -3.32 1.62 1.25"}}, "barrier_to_diffusion_eV": {"r²SCAN+rVV10": 3.07, "rev-vdW-DF2": 2.92, "PBE0-D3(BJ)": 3.21, "r²SCAN": 3.09}, "the_step_across_that_top_in_r²SCAN+rVV10": {"gas's_move_Å": 5.2, "film's_largest_move_Å": 0.6, "smallest_ring_found_that_the_gas_passes_through": "Y₂Si₃O₅", "top_above_the_minima_on_its_two_sides,_at_the_relaxations'_settings_eV": [2.06, 1.65]}}, "cell 2": {"search": "The potential tried 73 windows and relaxed 97 hops among 76 sites, in 73,453 force calls. The path repeats after 11.9 Å. DFT was run at 4 of its 11 tops, and at 12 of rival paths.", "highest_top": {"energy_above_the_free_gas_eV": {"r²SCAN+rVV10": 2.69, "rev-vdW-DF2": 2.69, "PBE0-D3(BJ)": 3.16, "r²SCAN": 3.01}, "r²SCAN+rVV10": {"it_is": "a structure that was relaxed across the path, where the energy was still rising", "zero-point_energy_above_the_free_gas's_eV": 0.05, "gas's_wavenumbers_per_cm": [160, 240, 320, 390, 1330], "gas's_bonds_Å": [1.265], "nearest_contacts_Å": "O···O 2.23, O···O 2.28, O···Y 2.36, O···O 2.36, O···O 2.40, O···O 2.42", "gas's_Bader_charge": -0.39, "gas's_share_of_its_free_spin": 0.79, "from_its_centre_to_the_untouched_film's_nearest_atom_Å": 1.75, "film's_largest_move_Å": "Y 0.87", "film's_strain_energy_eV": 1.53, "film's_bonds_changed": {"broken": {"Y–O": 3}, "made": {"Si–O": 1, "Y–O": 2}}, "gas's_atoms_from_its_centre_Å": "O -0.36 0.24 0.46; O 0.36 -0.24 -0.46", "film's_atoms_within_4_Å_of_that_centre": "Y -1.88 -1.36 -0.74; O -0.23 -2.47 0.06; O 0.82 1.81 1.53; O 1.65 1.71 -0.98; Y 2.67 -0.15 0.01; O -2.46 -0.15 1.25; O -0.69 -0.65 -2.60; O -2.27 0.99 -1.35; Si 0.95 2.68 0.14; O 1.75 -1.15 1.97; Y 0.01 -0.10 3.09; O -0.51 3.16 -0.36; Y -2.39 2.24 0.57; Si -1.66 0.65 -2.84; O 2.87 -0.56 -2.19; Si 0.12 -3.84 0.81"}}, "barrier_to_diffusion_eV": {"r²SCAN+rVV10": 2.49, "rev-vdW-DF2": 2.33, "PBE0-D3(BJ)": 2.7, "r²SCAN": 2.49}}, "cell 3": {"search": "The potential tried 73 windows and relaxed 96 hops among 60 sites, in 71,578 force calls. The path repeats after 11.2 Å. DFT was run at 1 of its 6 tops, and at 9 of rival paths.", "highest_top": {"energy_above_the_free_gas_eV": {"r²SCAN+rVV10": 2.86, "rev-vdW-DF2": 2.84, "PBE0-D3(BJ)": 3.41, "r²SCAN": 3.2}, "r²SCAN+rVV10": {"it_is": "a converged saddle", "zero-point_energy_above_the_free_gas's_eV": 0.05, "gas's_wavenumbers_per_cm": [200, 270, 320, 370, 1360], "gas's_bonds_Å": [1.265], "nearest_contacts_Å": "O···O 2.30, O···O 2.39, O···Y 2.40, O···O 2.42, O···O 2.48, O···O 2.54", "gas's_Bader_charge": -0.3, "gas's_share_of_its_free_spin": 0.86, "from_its_centre_to_the_untouched_film's_nearest_atom_Å": 1.28, "film's_largest_move_Å": "O 1.37", "film's_strain_energy_eV": 1.8, "film's_bonds_changed": {"broken": {"Y–O": 4}, "made": {"Y–O": 4}}, "gas's_atoms_from_its_centre_Å": "O -0.09 -0.27 0.57; O 0.09 0.27 -0.57", "film's_atoms_within_4_Å_of_that_centre": "O 0.84 2.18 0.71; O 2.36 -0.04 -0.82; Y -2.46 0.27 -0.44; Y 1.91 0.49 1.66; O -1.52 -2.08 -0.04; Si -0.96 -1.99 -1.57; O 0.64 -2.05 -1.74; O -1.46 -0.61 -2.29; Si 2.08 -1.62 -1.07; O -1.39 2.35 -1.05; O -0.01 0.76 2.89; Si -0.27 3.02 -0.05; O 2.08 -2.17 0.47; O -2.55 0.64 1.72; Si -1.62 0.87 3.07; Y 0.65 -3.49 1.67"}}, "barrier_to_diffusion_eV": {"r²SCAN+rVV10": 2.68, "rev-vdW-DF2": 2.5, "PBE0-D3(BJ)": 2.89, "r²SCAN": 2.69}, "the_step_across_that_top_in_r²SCAN+rVV10": {"gas's_move_Å": 5.1, "film's_largest_move_Å": 0.7, "smallest_ring_found_that_the_gas_passes_through": "Y₂Si₃O₅", "top_above_the_minima_on_its_two_sides,_at_the_relaxations'_settings_eV": [1.23, 1.38]}}, "cell 4": {"search": "The potential tried 71 windows and relaxed 74 hops among 63 sites, in 63,187 force calls. The path repeats after 11.6 Å. DFT was run at 5 of its 13 tops, and at 10 of rival paths. It found a dip beside the highest, and so searched on beyond that.", "highest_top": {"energy_above_the_free_gas_eV": {"r²SCAN+rVV10": 2.35, "rev-vdW-DF2": 2.4, "PBE0-D3(BJ)": 2.64, "r²SCAN": 2.66}, "r²SCAN+rVV10": {"it_is": "a converged saddle", "zero-point_energy_above_the_free_gas's_eV": 0.05, "gas's_wavenumbers_per_cm": [140, 220, 280, 320, 1530], "gas's_bonds_Å": [1.232], "nearest_contacts_Å": "O···O 2.39, O···O 2.42, O···O 2.51, O···Y 2.60, O···O 2.61, O···O 2.66", "gas's_Bader_charge": -0.13, "gas's_share_of_its_free_spin": 0.93, "from_its_centre_to_the_untouched_film's_nearest_atom_Å": 1.34, "film's_largest_move_Å": "O 1.42", "film's_strain_energy_eV": 1.69, "part_of_that_which_stays_once_the_film_is_relaxed_without_the_gas_eV": 0.54, "film's_bonds_changed": {"broken": {"Y–O": 6}, "made": {"Y–O": 8}}, "gas's_atoms_from_its_centre_Å": "O -0.09 0.60 0.10; O 0.09 -0.60 -0.10", "film's_atoms_within_4_Å_of_that_centre": "O 2.30 0.22 0.29; O -2.31 -0.31 -0.29; O -0.55 1.15 -2.31; O -1.26 -0.18 2.36; Y 1.40 0.73 2.23; Si -2.55 -0.02 1.25; Si 2.79 0.90 -1.08; O 0.08 -2.56 -1.83; O 1.84 2.12 -1.70; Y -1.97 -1.64 -2.08; O 0.40 2.60 2.00; Y 1.44 -3.05 0.47; O 2.68 -0.12 -2.33; Si 0.68 2.06 -2.91; Si -2.09 1.65 -2.54; O 2.47 -1.87 2.03; O 0.17 -2.73 2.61; O -2.72 2.35 -1.26; O -3.26 1.36 1.59"}}, "barrier_to_diffusion_eV": {"r²SCAN+rVV10": 2.22, "rev-vdW-DF2": 2.15, "PBE0-D3(BJ)": 2.21, "r²SCAN": 2.21}, "the_step_across_that_top_in_r²SCAN+rVV10": {"gas's_move_Å": 2.0, "film's_largest_move_Å": 1.3, "smallest_ring_found_that_the_gas_passes_through": "Y₂Si₄O₆", "top_above_the_minima_on_its_two_sides,_at_the_relaxations'_settings_eV": [0.03, 0.97]}}, "cell 5": {"search": "The potential tried 72 windows and relaxed 50 hops among 49 sites, in 35,078 force calls. The path repeats after 11.2 Å. DFT was run at 2 of its 8 tops, and at 0 of rival paths.", "highest_top": {"energy_above_the_free_gas_eV": {"r²SCAN+rVV10": 1.94, "rev-vdW-DF2": 2.14, "PBE0-D3(BJ)": 2.14, "r²SCAN": 2.24}, "r²SCAN+rVV10": {"it_is": "the highest of a few structures that were relaxed across the path, as no saddle converged near the proposed one", "zero-point_energy_above_the_free_gas's_eV": 0.06, "gas's_wavenumbers_per_cm": [160, 280, 310, 330, 1550], "gas's_bonds_Å": [1.228], "nearest_contacts_Å": "O···O 2.29, O···O 2.35, O···Y 2.42, O···O 2.50, O···O 2.66, O···O 2.74", "gas's_Bader_charge": -0.12, "gas's_share_of_its_free_spin": 0.93, "from_its_centre_to_the_untouched_film's_nearest_atom_Å": 1.76, "film's_largest_move_Å": "O 0.60", "film's_strain_energy_eV": 1.04, "film's_bonds_changed": "none", "gas's_atoms_from_its_centre_Å": "O 0.19 -0.51 0.28; O -0.19 0.51 -0.28", "film's_atoms_within_4_Å_of_that_centre": "O -2.05 -0.55 0.72; O 2.08 0.85 0.56; O 1.77 0.16 -2.04; Y -0.65 0.16 -2.63; O -0.01 -1.84 -2.11; O -1.01 1.45 2.27; Si 2.58 1.08 -0.99; Si -2.30 0.51 1.89; O 1.44 -2.66 -0.01; Si -2.95 -1.09 -0.51; O -2.58 -0.52 -1.94; Y 1.26 1.72 2.54; O -0.43 2.35 -2.37; Y 3.11 -1.08 0.81; Si 0.64 -3.14 -1.43; O -3.33 1.59 1.28; O 2.59 2.65 -1.25; Si 1.36 -3.42 1.46; O -2.95 -2.67 -0.09"}}, "barrier_to_diffusion_eV": {"r²SCAN+rVV10": 1.97, "rev-vdW-DF2": 2.01, "PBE0-D3(BJ)": 1.91, "r²SCAN": 1.97}}}, "notes_on_the_results": {"doubts": ["The search in cell 1 stopped at its limit, so a lower path is more likely to have been missed there.", "The relaxations from the two sides of cell 2's highest top ended in about the same place, so DFT hasn't shown what it joins.", "At cell 2's highest top, no saddle was accepted, and the energy was still rising along the proposed direction, so that value could be too low or too high.", "At cell 2's highest top, the gas has taken 0.4 of an electron, so it's partly an ion, which semilocal functionals tend to favour.", "At cell 2's highest top, some of the gas's spin has passed to the film.", "In cell 2, r²SCAN+rVV10 confirmed no saddle at 1 of the path's tops, and slid well aside and below the proposal there, so the value may be too low.", "The search in cell 2 stopped at its limit, so a lower path is more likely to have been missed there.", "At cell 3's highest top, the gas has taken 0.3 of an electron, so it's partly an ion, which semilocal functionals tend to favour.", "The search in cell 3 stopped at its limit, so a lower path is more likely to have been missed there.", "The search in cell 4 stopped at its limit, so a lower path is more likely to have been missed there.", "The relaxations from the two sides of cell 5's highest top ended in about the same place, so DFT hasn't shown what it joins."]}, "run_times": ["r²SCAN+rVV10 relaxation and vibrations of the free gas, in VASP (2 atoms): 442 s on 16 vCPUs (AMD EPYC).", "single points in r²SCAN+rVV10, then rev-vdW-DF2, then r²SCAN, then PBE0-D3(BJ), in VASP, 16 runs (2 to 112 atoms): 340 to 6,181 s each on 16 vCPUs (AMD EPYC, Intel Xeon).", "r²SCAN+rVV10 relaxation of the film alone, in VASP, 11 runs (110 atoms): 250 to 2,395 s each on 16 vCPUs (AMD EPYC, Intel Xeon).", "the search for sites and paths with the learned potential PET-MAD-S 1.6, 5 runs (112 atoms): 3,949 to 11,566 s each on 16 vCPUs (AMD EPYC, Intel Xeon).", "r²SCAN+rVV10 relaxation of the gas at a site, in VASP, 11 runs (112 atoms): 528 to 2,359 s each on 16 vCPUs (AMD EPYC, Intel Xeon).", "r²SCAN+rVV10 search for the saddle at a top, in VASP, 54 runs (112 atoms): 1,097 to 13,420 s each on 16 vCPUs (AMD EPYC, Intel Xeon).", "r²SCAN+rVV10 relaxations from both sides of the highest top, in VASP, 5 runs (112 atoms): 4,801 to 8,505 s each on 16 vCPUs (AMD EPYC, Intel Xeon).", "single points in r²SCAN+rVV10, in VASP, 10 runs (110 atoms): 319 to 647 s each on 16 vCPUs (AMD EPYC, Intel Xeon).", "r²SCAN+rVV10 vibrations of the gas in the held film, in VASP, 10 runs (112 atoms): 1,485 to 2,543 s each on 16 vCPUs (AMD EPYC, Intel Xeon)."]}